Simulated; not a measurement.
{"formula": "CuMg2AlSe4", "space_group": "I-42m", "property": "orbital make-up of the electronic states", "method": {"name": "r²SCAN, with Löwdin's projections of the states", "program": "our DFT code", "known_error": "In our tests on 61 crystals, our DFT code and VASP agreed within 0.05 eV on a centre and 1 point on a share nine times in ten, but another choice of orbitals often changes a share by 10 to 60% of itself, and typically moves a centre by 0.1 eV, or by 0.3 for an early metal's d and 0.7 for a metal's p."}, "notes": ["Our DFT code projects the states on free atoms' orbitals, made orthogonal by Löwdin's method, and our own script averages over energy, so counts and shares are approximate.", "A shell's centre is the mean energy of the middle 80% of its filled states, over all its element's atoms, and its marks are the means around their 10% and 90% points. Its count includes its share of the bonds, so a formally empty shell has one too.", "Energies are from the valence-band top, and states are counted down to −12 eV, or −17 for Al 3p and Se 4p. A shell may have gaps between its marks, so its centre is a mean and needn't be a level. Weight in a distant band can pull a mark far out, and the centre too.", "The shares of the highest filled and the lowest empty state are means over any states that are degenerate with them. Those within 0.3 eV can differ, since a flatter band nearby can outweigh that state.", "These states are calculated without spin–orbit coupling, which would split Se 4p.", "The remaining notes are on the crystal's structure and ground state.", "r²SCAN puts Cu's and Ag's filled d levels too high, so such a compound's gap is typically 0.6 to 1.1 eV too narrow, and can close."], "caution": "Some of these results are doubtful; see the notes after them.", "structure": {"cell": {"a": 5.767, "c": 11.495}, "sites": [["Cu", "2a", 0, 0, 0], ["Mg", "4d", 0, 0.5, 0.25], ["Al", "2b", 0, 0, 0.5], ["Se", "8i", 0.2457, 0.2457, 0.3844]], "relaxed_in": "r²SCAN", "starting_structure": "a calculated one from the Alexandria database"}, "values": {"filled_shells": {"Cu 3d": {"electrons_per_atom": 9.8, "centre_eV": -0.91, "lower_mark_eV": -2.7, "upper_mark_eV": -0.2}, "Al 3p": {"electrons_per_atom": 1.7, "centre_eV": null, "lower_mark_eV": null, "upper_mark_eV": -2.3}, "Se 4p": {"electrons_per_atom": 5.1, "centre_eV": -2.96, "lower_mark_eV": -4.7, "upper_mark_eV": -1.2}}, "shares_within_0.3_eV_of_the_valence_band_top_percent": {"Cu 3d": 62, "Se 4p": 34, "the rest": 4}, "shares_within_0.3_eV_of_the_conduction_band_bottom_percent": {"Se 4p": 7, "Cu 3d": 1, "Al 3p": 1, "the rest": 91}, "shares_of_the_highest_filled_state_percent": {"Cu 3d": 54, "Se 4p": 43, "the rest": 3}, "shares_of_the_lowest_empty_state_percent": {"Se 4p": 2, "Cu 3d": 1, "the rest": 97}}, "ground_state": {"method": "r²SCAN", "program": "our DFT code", "energy_above_hull_meV_per_atom": 18, "magnetic_order": "none"}, "notes_on_the_results": {"notes": ["Part of Al 3p lies far down, among the s bands, which pull its lower mark down to −13.0 eV, and can pull its centre too, which comes out at −6.53 eV, so neither is given as a value.", "The rest of the states lies in shells that aren't named, such as most elements' outer s, or in no orbital, as between the atoms. At the conduction-band bottom it is so large that the named shells are a poor description. Most metals' empty p shells aren't projected on, so their neighbours' counts and shares take in part of that weight."]}, "run_times": {"this_property": ["Our DFT code, r²SCAN single point with density of states (8 atoms, 5×5×5 k-mesh, 11×11×11 k-mesh for the density of states): 11 s on 16 vCPUs (AMD EPYC)."]}}